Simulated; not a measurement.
{"film": "amorphous In–Ga–Zn oxide (In:Ga:Zn = 1:3:2)", "defect": "an oxygen vacancy", "method": "Plane-wave PAW DFT in VASP 6.6.1, with the potentials In_d, Ga_d_GW, Zn, O and H, at 450 eV, in a periodic amorphous cell of about 72 metal atoms, made self-consistent at the one k-point (¼, ¼, ¼). Each run begins with a rough one in PBEsol, which in a charged cell gives a BRMIX warning, as it starts from neutral atoms. Every run is a single point at a structure that r²SCAN relaxed in our DFT code, in a cell that a learned potential had quenched. A defect's structure is a minimum from a search about one site. It needn't be the lowest there, nor its charge the stable one. The cell has one defect for about 100 O, and a uniform background cancels any charge. Its O are matched to the perfect film's by the least movement, which also names any vacant site, and a distance from the defect is from the nearest of that site and its H. The O K edge is the absorption of X-rays by one O's 1s electron, in the dipole approximation, as the mean of three polarisations. The cell is made self-consistent, without spin, with a whole 1s electron or half of one taken from that O and from the cell, in the meta-GGA r²SCAN or LAK. With that density held, the empty levels are found at four special k-points. A line's energy is its level, plus the cost in total energy of the whole hole in the same functional, plus one constant for each method, which puts crystalline ZnO's highest peak at 537.6 eV, the median of seven published spectra, which span 1.1 eV. Lines are Gaussians, 1 eV wide at half height, and there are no vibrations or excitations of a second electron. Everything is for 528 to 548 eV. The edge is where the cross-section first reaches 0.25 Mb, the mean energy is weighted by it, and a peak is a maximum that stands out by 3% of the highest. An initial-state shift is the depth of r²SCAN's 1s level with no hole, less the mean in the perfect cell. For that, the levels of the half of the atoms that lie furthest from the defect are aligned with the perfect cell's. The O is the hydroxyl's, or at a vacancy the one within 4 Å whose level the vacancy changes most, up or down. It's compared with the O at the same site of the perfect film. A film's spectrum would be the mean over all its O. In, Ga and Zn count as bonded to O within 2.65, 2.35 and 2.5 Å, and to H within 2.45, 2.2 and 2.25, and H to O within 1.3.", "film's_making": "The film is modelled by 8 cubic, periodic and stoichiometric cells of 168 atoms, with no surface and no hydrogen of their own. A learned potential cooled each from a melt, at 10 K/ps from 1,900 to 700 K, at no pressure. r²SCAN relaxed the cells to zero pressure, though a cube keeps a shear stress of about 1 GPa, and aged them: it put a vacancy (neutral, and +2) or a proton at each O, or a hydride beside each metal atom, relaxed, undid that and relaxed again, and kept any form that was over 0.04 eV lower with no O–O or metal–metal bond. A wider search can still find lower ones. A sputtered or ALD film isn't made so, and its structure may differ.", "known_errors": "At three sites in r²SCAN with a whole hole, a 3×3×3 mesh in place of the four k-points changed the cross-section by 1% on average, and moved the edge and peaks by at most 0.1 eV, though a faint peak can come or go. No larger cell was tried, and no second code has repeated a spectrum.", "lab_check": "Six measured peaks of crystalline β-Ga₂O₃, In₂O₃ and Mg(OH)₂ were compared with our nearest ones. On the scale that we had fixed beforehand, from the highest peaks of ZnO and MgO, r²SCAN's with a whole hole were 1.0 eV off on average, or 30% of the peaks' spacing, which misses our bar of 15%. That matched different peaks of MgO, so after seeing the spectra we set the scale here on ZnO alone. On it the miss is 0.5 eV (15%) with a whole hole in either functional, which is no fresh test. Half a hole does as well on the oxides, but gives no separate first peak in the hydroxide. The heights weren't checked, and we found no measured spectrum of a film like these or of a defect.", "series": "O K edges: oxygen vacancies in amorphous In–Ga–Zn oxide (In:Ga:Zn = 1:3:2)", "cell": {"name": "cell 7, site 80", "atoms_with_no_defect": "In12 Ga36 Zn24 O96", "side_Å": 12.93, "film's_density_g/cm³": 5.48}, "charge": "0", "metals_about_the_vacant_site_in_the_perfect_film": "In2Ga", "atoms_within_4_Å_of_the_defect_or_described_below,_by_their_numbers_in_this_cell,_xyz_in_Å": "the vacant site: 0.00 0.00 0.00; In 8: 0.11 -1.15 -0.69; In 6: -0.20 1.73 -0.34; O 136: -1.79 -1.10 1.75; O 104: 0.83 -2.42 1.09; Ga 16: -0.16 -1.60 2.41; O 142: 1.46 1.94 -1.67; O 78: 2.00 -1.21 -1.89; O 85: -1.58 2.48 1.08; O 98: -0.97 -2.83 -1.19; O 123: -0.38 -0.31 -3.22; O 99: -1.56 2.05 -2.06; Zn 59: 1.31 0.56 -3.02; O 132: 3.10 0.99 0.81; O 114: 0.65 -0.31 3.35; O 105: 1.08 3.09 1.04; Zn 60: 3.34 -0.17 -0.86; Ga 35: -2.00 0.44 -2.80; O 152: -3.00 -0.77 -1.80; Zn 54: -0.23 2.68 2.59", "O": "atom 123", "is": "the most changed O within 4 Å", "neighbours_(and_how_many_O_each_metal_has)": "Ga at 1.84 Å (4 O), Zn at 1.90 Å (4 O), Zn at 1.91 Å (4 O)", "from_the_defect_Å": 3.25, "in_the_perfect_film": "Ga at 1.86 Å (4 O), Zn at 1.95 Å (4 O), Zn at 1.97 Å (4 O), In at 2.32 Å (6 O)", "moved_from_there_Å": 0.2, "initial-state_shift_in_r²SCAN_eV": -0.03, "of_which_the_change_from_the_perfect_film_eV": -0.49, "absorption_in_the_perfect_film": {"cross-section_in_Mb_at_every_0.5_eV_from_528_eV": {"r²SCAN, whole hole": "0.00 0.00 0.00 0.00 0.00 0.00 0.00 0.01 0.03 0.09 0.25 0.58 0.97 1.17 1.32 1.36 1.13 0.88 0.75 0.79 0.94 0.89 0.71 0.58 0.53 0.50 0.44 0.39 0.35 0.34 0.37 0.41 0.44 0.43 0.38 0.34 0.33 0.32 0.30 0.30 0.32", "r²SCAN, half a hole": "0.00 0.00 0.00 0.00 0.00 0.00 0.01 0.02 0.06 0.13 0.25 0.47 0.72 0.93 1.17 1.30 1.21 1.03 0.91 1.08 1.26 1.17 0.97 0.82 0.74 0.68 0.60 0.51 0.46 0.46 0.48 0.52 0.55 0.51 0.44 0.43 0.42 0.37 0.35 0.37 0.37", "LAK, whole hole": "0.00 0.00 0.00 0.00 0.00 0.00 0.00 0.01 0.04 0.13 0.33 0.68 1.00 1.16 1.28 1.22 1.00 0.81 0.71 0.77 0.89 0.84 0.69 0.58 0.54 0.50 0.43 0.37 0.34 0.33 0.36 0.40 0.41 0.40 0.38 0.34 0.33 0.32 0.29 0.29 0.31"}, "peaks_in_eV_(and_Mb)": {"r²SCAN, whole hole": "535.3 (1.38), 538.1 (0.95), 544.2 (0.44)", "r²SCAN, half a hole": "535.5 (1.30), 538.0 (1.27), 544.0 (0.55)", "LAK, whole hole": "535.1 (1.29), 538.1 (0.89), 544.1 (0.41)"}, "edge_eV": {"r²SCAN, whole hole": 533.0, "r²SCAN, half a hole": 532.99, "LAK, whole hole": 532.84}, "mean_energy_eV": {"r²SCAN, whole hole": 538.68, "r²SCAN, half a hole": 539.1, "LAK, whole hole": 538.62}}, "absorption_with_the_defect": {"cross-section_in_Mb_at_every_0.5_eV_from_528_eV": {"r²SCAN, whole hole": "0.00 0.00 0.00 0.00 0.00 0.00 0.01 0.04 0.09 0.19 0.38 0.62 0.89 1.10 1.22 1.20 1.10 0.91 0.75 0.79 0.86 0.73 0.55 0.44 0.44 0.42 0.41 0.40 0.36 0.35 0.42 0.48 0.47 0.44 0.42 0.42 0.40 0.38 0.38 0.35 0.31", "r²SCAN, half a hole": "0.00 0.00 0.00 0.00 0.00 0.01 0.03 0.07 0.13 0.22 0.32 0.49 0.78 0.98 1.03 1.11 1.18 1.06 0.99 1.14 1.18 0.97 0.72 0.60 0.57 0.57 0.54 0.47 0.43 0.48 0.56 0.57 0.54 0.50 0.49 0.50 0.48 0.47 0.43 0.38 0.37", "LAK, whole hole": "0.00 0.00 0.00 0.00 0.00 0.00 0.02 0.05 0.11 0.24 0.46 0.72 0.95 1.09 1.15 1.09 0.98 0.81 0.71 0.78 0.82 0.69 0.51 0.43 0.43 0.42 0.41 0.39 0.34 0.34 0.42 0.46 0.45 0.43 0.41 0.40 0.38 0.37 0.36 0.33 0.31"}, "peaks_in_eV_(and_Mb)": {"r²SCAN, whole hole": "535.1 (1.23), 537.9 (0.86), 543.6 (0.48)", "r²SCAN, half a hole": "535.9 (1.18), 537.8 (1.20), 543.3 (0.57)", "LAK, whole hole": "535.0 (1.15), 537.8 (0.83), 543.5 (0.46)"}, "edge_eV": {"r²SCAN, whole hole": 532.67, "r²SCAN, half a hole": 532.64, "LAK, whole hole": 532.53}, "mean_energy_eV": {"r²SCAN, whole hole": 538.82, "r²SCAN, half a hole": 539.15, "LAK, whole hole": 538.73}}, "change_from_the_perfect_film_eV": {"edge": {"r²SCAN, whole hole": -0.33, "r²SCAN, half a hole": -0.35, "LAK, whole hole": -0.31}, "mean energy": {"r²SCAN, whole hole": 0.14, "r²SCAN, half a hole": 0.05, "LAK, whole hole": 0.11}}, "run_times": ["r²SCAN ground state, with core levels and field gradients, in VASP, 2 runs (167 to 168 atoms): 778 to 904 s each on 16 vCPUs (Intel Xeon).", "r²SCAN single point with a core hole, and its absorption at that density, in VASP, 2 runs (167 to 168 atoms): 2,182 to 2,355 s each on 16 vCPUs (AMD EPYC).", "r²SCAN single point with half a core hole, and its absorption at that density, in VASP, 2 runs (167 to 168 atoms): 1,491 to 2,083 s each on 16 vCPUs (Intel Xeon).", "LAK single point with a core hole, and its absorption at that density, in VASP, 2 runs (167 to 168 atoms): 2,910 to 3,028 s each on 16 vCPUs (AMD EPYC, Intel Xeon).", "LAK ground state, with core levels and field gradients, in VASP, 2 runs (167 to 168 atoms): 734 to 1,133 s each on 16 vCPUs (AMD EPYC)."]}